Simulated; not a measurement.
{"molecule": "HfCl4(NHMe2)", "what": "The cross section and rate for the ionisation of tetrachloro(dimethylamine)hafnium by electrons, with its polarisability, in the gas", "formula": "C2H7Cl4HfN", "ligands": {"NHMe2": "dimethylamine"}, "about": "Each species is calculated as one molecule in vacuum, in its lowest form found. Molecules are chosen to fill series, and some have never been made.", "series": ["The ions of MCl4(NHMe2), in the gas", "The ions of Hf(NHMe2)X4, in the gas", "The ions of HfCl4L (L neutral), in the gas"], "method": {"structure": "The lowest form found of the neutral, a singlet, from starts that the learned potential OrbMol-v2 proposed. It was relaxed in ωB97X-D3(BJ), in PySCF.", "cross_section": "The binary-encounter-Bethe (BEB) model of Kim and Rudd (Phys. Rev. A 50, 3954), a formula with no fitted constant, on the binding and kinetic energies of Hartree–Fock orbitals from PySCF 2.15.1. Those are in def2-TZVP. The level with the largest share (93%) of the orbital that ωB97X-D3(BJ)'s ion lacks is moved to ωB97M-V's vertical ionisation energy, as is any that lies above that, and the others keep Hartree–Fock's energies, which are often too deep. The rates depend strongly on those levels, so they're rougher than the peak. It's the total over all the ions that a collision gives, but leaves out excitation followed by autoionisation. Orbitals of like energies are listed together. Atoms beyond Ne have that basis uncontracted, and SBKJC core potentials, after Huo and Kim (Chem. Phys. Lett. 319, 576). Ionisation from those cores is left out.", "on_G₀W₀'s_levels": "The same sum, on ωB97X-D3(BJ)'s orbitals in that basis, with their binding energies from PySCF's G₀W₀ (density-fitted, by analytic continuation), and with no level moved. Each estimates a band of the photoelectron spectrum, without spin–orbit coupling, though beyond about 20 eV a real band often breaks up into satellites. Levels that DFT puts deeper than 40 eV only keep DFT's energies, and are marked so. A level's make-up is Löwdin's, in the free atoms' orbitals.", "dipole_and_polarisability": "ωB97M-V without its VV10 term, in PySCF, with all electrons in x2c-TZVPPall and diffuse functions. The polarisability is the electronic part alone, from the dipole in small static fields."}, "checks_against_measurements": ["On 1 measured peak cross section of a transition metal's compound, BEB on Hartree–Fock's levels is off by 0.30 Å² (2.0%), but that is too few to judge. BEB on G₀W₀'s levels is off by 9.7%.", "The rates, and the cross sections away from the peak, aren't checked.", "On 23 measured first photoelectron bands of transition metals' compounds (mostly closed shells), G₀W₀ is off by a mean of 0.25 eV (2.6%) and at most 0.7 eV, which passes the limit of 5% that was set beforehand. Their deeper levels aren't checked.", "On 16 measured polarisabilities (of hydrides, halides, three metallocenes and OsO4), ωB97M-V is off by a mean of 0.31 Å³ (3.6%), which passes the limit of 6% that was set beforehand, as do its trends. It had no case like this one, so this counts as unchecked."], "vertical_ionisation_energy_eV": {"ωB97M-V": 10.88, "PBE0-D3(BJ)": 10.41, "r²SCAN-D4": 10.07, "B2GP-PLYP-D3(BJ)": 10.83}, "Hartree–Fock_orbitals_[binding_eV,kinetic_eV,electrons]": [[11.9, 24.1, 4, "moved to the ionisation energy"], [12.3, 31.6, 2], [12.5, 23.4, 2], [13.1, 23.4, 4], [13.2, 27.4, 2], [13.4, 21.9, 4], [14.0, 25.4, 4], [14.0, 28.8, 2], [14.9, 23.5, 2], [15.2, 33.1, 2], [15.6, 31.7, 2], [16.1, 27.5, 2], [17.6, 34.6, 2], [18.6, 28.4, 2], [19.8, 31.7, 2], [24.9, 37.7, 2], [27.1, 37.0, 2], [28.9, 15.9, 6], [29.5, 14.7, 2], [34.7, 47.1, 2], [47.0, 43.1, 6], [83.7, 33.2, 2], [307.2, 435.9, 4], [425.5, 601.9, 2]], "BEB_cross_section_Å²": {"12 eV": 0.283, "15 eV": 2.39, "20 eV": 7.87, "30 eV": 15.5, "50 eV": 21.7, "70 eV": 23.1, "100 eV": 22.4, "200 eV": 17.7, "500 eV": 10.3, "1000 eV": 6.23}, "its_peak": {"eV": 74, "Å²": 23.1}, "BEB_rate_coefficient_for_Maxwellian_electrons_m³_per_s": {"kT = 2 eV": {"value": 3.3e-16, "with_the_methods'_highest_and_lowest_ionisation_energies": [3.3e-16, 4.4e-16]}, "kT = 3 eV": {"value": 3.5e-15, "with_the_methods'_highest_and_lowest_ionisation_energies": [3.5e-15, 4e-15]}, "kT = 5 eV": {"value": 2.7e-14, "with_the_methods'_highest_and_lowest_ionisation_energies": [2.7e-14, 2.9e-14]}, "kT = 10 eV": {"value": 1.5e-13, "with_the_methods'_highest_and_lowest_ionisation_energies": [1.5e-13, 1.6e-13]}}, "on_G₀W₀'s_levels": {"G₀W₀_levels_[binding_eV,kinetic_eV,electrons,make-up]": [[11.1, 24.5, 4, "98% Cl 3p"], [11.3, 34.7, 2, "57% Cl 3p, 29% N 2p"], [11.7, 23.7, 2, "99% Cl 3p"], [12.2, 23.7, 4, "92% Cl 3p"], [12.2, 27.1, 2, "74% Cl 3p"], [12.4, 22.2, 4, "81% Cl 3p"], [12.9, 26.6, 6, "73% Cl 3p"], [13.8, 23.5, 2, "76% Cl 3p"], [14.3, 33.0, 2, "50% C 2p, 31% H 1s"], [14.6, 32.0, 2, "41% C 2p, 35% H 1s"], [15.1, 28.0, 2, "59% C 2p, 36% H 1s"], [16.4, 35.7, 2, "45% C 2p, 31% N 2p"], [17.1, 28.2, 2, "45% C 2p, 24% N 2p"], [18.2, 32.5, 2, "35% N 2p, 33% C 2p"], [22.4, 38.5, 2, "35% H 1s, 28% C 2s"], [24.1, 15.9, 4, "90% Cl 3s"], [24.1, 38.2, 2, "48% C 2s, 30% H 1s"], [24.5, 15.4, 4, "87% Cl 3s"], [29.9, 47.8, 2, "48% N 2s"], [42.6, 43.1, 6, "98% Hf 5p", "DFT's"], [74.9, 33.7, 2, "98% Hf 5s", "DFT's"], [281.1, 435.5, 4, "99% C 1s", "DFT's"], [394.2, 601.4, 2, "100% N 1s", "DFT's"]], "BEB_cross_section_Å²": {"12 eV": 0.308, "15 eV": 3.56, "20 eV": 9.86, "30 eV": 18.4, "50 eV": 25.0, "70 eV": 26.2, "100 eV": 25.2, "200 eV": 19.6, "500 eV": 11.3, "1000 eV": 6.82}, "its_peak": {"eV": 70, "Å²": 26.2}, "BEB_rate_coefficient_for_Maxwellian_electrons_m³_per_s": {"kT = 2 eV": 4.6e-16, "kT = 3 eV": 4.6e-15, "kT = 5 eV": 3.3e-14, "kT = 10 eV": 1.8e-13}, "agreement": "Its first level, at 11.08 eV, is 2% above ωB97M-V's vertical ionisation energy without its spin–orbit shift. Its peak is 13% above that on Hartree–Fock's levels, and its rate at kT = 3 eV is 33% above theirs."}, "in_ωB97M-V": {"dipole_moment_D": 6.04, "mean_polarisability_Å³": 19.2}, "atoms_in_ωB97X-D3(BJ)_Å": "Hf 0.000 0.000 0.000; Cl 1.784 1.317 -0.767; Cl -1.206 -0.025 -2.028; Cl -0.662 1.383 1.785; Cl 1.250 -1.873 0.679; C -1.986 -2.652 0.057; N -1.858 -1.345 0.739; C -3.161 -0.645 0.748; H -2.790 -3.253 0.513; H -2.226 -2.477 -1.000; H -1.039 -3.201 0.122; H -1.597 -1.525 1.707; H -3.945 -1.283 1.188; H -3.438 -0.403 -0.287; H -3.081 0.285 1.323", "run_times": ["ωB97X-D3(BJ) relaxations of a neutral species, with its vibrations, and its single points in four functionals and with spin–orbit coupling, and its ions at that structure, its Hartree–Fock orbitals and its dipole in small fields, in PySCF (15 atoms): 1,784 s on 8 vCPUs (AMD EPYC).", "ωB97X-D3(BJ) single points of a neutral and its cation, with the neutral's Hartree–Fock orbitals and G0W0 levels, in PySCF (15 atoms): 363 s on 8 vCPUs (AMD EPYC)."]}